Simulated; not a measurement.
{"formula": "HfCoGa", "space_group": "P-62m", "property": "plasma frequency and Fermi velocity", "method": {"name": "r²SCAN", "program": "The DFT code and BoltzTraP2 26.3.1", "known_error": "In our tests on 28 metals, its plasma frequencies missed the measured ones by 13% in the median and were mostly too high, most of all in the magnets Fe and FeSn, at 1.7 and 2.6 times the measured."}, "notes": ["BoltzTraP2 interpolated the bands from 198 irreducible k-points. The sums over the Fermi surface are at 300 K, without spin–orbit coupling. The plasma frequency is Drude's, unscreened. All electrons are taken to have one mean free path λ, which isn't calculated. Correlations that make electrons heavier are left out.", "These are the figures of the magnetic order that is given, and can change much with that order.", "The remaining notes are on the crystal's structure and ground state.", "r²SCAN can give a metal moments that are too large, or that the real one lacks, and can choose the wrong order."], "caution": "The crystal's structure or ground state is in some doubt; see the notes after the results.", "structure": {"cell": {"a": 6.967, "c": 3.229}, "sites": [["Hf", "3f", 0.398, 0, 0], ["Co", "1a", 0, 0, 0], ["Co", "2d", "1/3", "2/3", 0.5], ["Ga", "3g", 0.7329, 0, 0.5]], "relaxed_in": "r²SCAN", "starting_structure": "a calculated one from the Materials Project"}, "values": {"plasma_frequency_eV": 2.6, "rms_fermi_velocity_1e5_m_per_s": 2.6, "resistivity_times_mean_free_path_1e-16_ohm_m2": 21.2, "lowest_plasma_frequency_eV": 2.2, "highest_plasma_frequency_eV": 3.26, "resistivity_times_mean_free_path_along_best_axis_1e-16_ohm_m2": 15.8, "resistivity_times_mean_free_path_along_worst_axis_1e-16_ohm_m2": 25.5, "spin_polarisation_of_current_percent": 12}, "ground_state": {"method": "r²SCAN", "program": "dft", "energy_above_hull_meV_per_atom": 0, "magnetic_order": "ferrimagnetic", "kind_of_order_is_decided_in_this_method": false}, "notes_on_the_results": {"notes": ["The plasma frequency is 2.20 eV in the ab plane and 3.26 along c, with a root mean square of 2.60.", "The resistivity times λ is 25.5 × 10⁻¹⁶ Ω m² in the ab plane and 15.8 along c, with a harmonic mean of 21.2.", "The mean plasma frequency is 1.94 eV for the majority spin and 1.73 eV for the minority spin, which add in squares. In these sums the two spins have 0.30 and 0.28 states per eV and atom, with root-mean-square velocities of 2.72 and 2.47 × 10⁵ m/s. With one relaxation time, the current's spin polarisation is 12%, in favour of the majority spin.", "The remaining notes are on the crystal's structure and ground state.", "The magnetic order is undecided, since most of the net moment is that of Co spins, alone or in chains or layers, on which the other spins' couplings largely cancel, and no order was obtained that differs only in that these alternate."]}, "run_times": {"this_property": ["r²SCAN single point with band energies, 3 runs (9 atoms, 720 k-points, spin-polarised): from 30 s (bands at 72 k-points) to 39 s (bands at 198 k-points) on 16 vCPUs (AMD EPYC), summing to 1.7 min.", "BoltzTraP2, band interpolation and Boltzmann transport, 2 runs (9 atoms, 9 bands): 5 s (72 irreducible k-points) and 5 s (198 irreducible k-points) on 4 vCPUs (AMD EPYC).", "Together these used 28 vCPU-minutes."]}}